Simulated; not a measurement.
{"formula": "Rb3AcPu2S6", "space_group": "C2/m", "property": "relaxed structure and formation energy", "method": {"name": "r²SCAN+rVV10", "program": "dft", "known_error": "On compounds of Pa to Cm in our tests, with or without rVV10, it missed over 50 measured formation enthalpies by 0.07 to 0.08 eV per atom and 147 volumes by 2.2% on average."}, "notes": ["A learned potential took the relaxation's first steps, and DFT finished it. No distortion of lower symmetry was looked for, except any that an order of spins or orbitals brings, so the crystal may be unstable against one.", "The values with spin–orbit coupling rest on a further run, with no atom moved and the spins started along c. All the others leave it out. With Pa to Cm we haven't tested the coupling's effect on the formation energy against measurement, and it can differ much between functionals and between programs.", "The hull is built from a list of measured and predicted phases of these elements, in the same method. Most of those were relaxed by a learned potential and then loosely by DFT, which in a few left the potential's cell as it was.", "In our tests the cohesive energies of Th to Cm missed by up to 1 eV per atom.", "The density takes Pu's mass number as 244.", "A label such as Rb1 counts that element's sites, in the structure's order.", "The formation energy is relative to bcc Rb, fcc Ac, distorted δ-Pu (not its usual form, antiferromagnetic in r²SCAN+rVV10, unlike the real metal) and orthorhombic S₈.", "Our list of phases has no other structure of this formula, so none was compared.", "A partly filled 5f shell has several states in r²SCAN, and a calculation can end in one that is up to 0.1 eV per atom above the lowest, with another gap and another ranking of the magnetic orders.", "The moments on plutonium are the spins alone, without the orbital moment, which opposes the spin and is usually as large or larger. The real moments on plutonium, and their order, may be quite different, or they may vanish. With five 5f electrons plutonium's real moment is about 1 μB at most, and with six it is zero, so a larger spin here doesn't mean a larger real moment.", "Actinium and plutonium have no stable isotopes, so this crystal is radioactive.", "r²SCAN+rVV10 can choose the wrong magnetic order, or give one to a crystal that really has none."], "caution": "Some of these results are doubtful; see the notes after them.", "values": {"formation_energy_eV_per_atom": -2.022, "energy_above_hull_meV_per_atom": 8, "cohesive_energy_eV_per_atom": 4.7, "band_gap_eV": 0.75, "gap_is_direct": true, "least_direct_gap_eV": 0.75, "density_g_per_cm3": 5.41, "volume_Å3_per_atom": 29.77, "magnetic_order": "ferromagnetic", "kind_of_order_is_decided_in_this_method": false, "net_moment_μB_per_formula_unit": 10.0, "formation_energy_with_spin_orbit_eV_per_atom": -2.007, "band_gap_with_spin_orbit_eV": 0.69, "dimensions_of_bonding": 3, "is_polar": false, "nearest_neighbours_Å": {"Pu–S": 2.83, "Ac–S": 2.98, "Rb–S": 3.29}, "neighbours": {"Rb1": "6 S (2 at 3.29 and 4 at 3.39 Å) [RbS₆ octahedron, angles 77 to 103°]", "Rb2": "6 S (2 at 3.29, 2 at 3.38 and 2 at 3.40 Å) [RbS₆ octahedron, angles 77 to 103°]", "Ac": "6 S at 2.98 Å [AcS₆ octahedron, angles 83 to 97°]", "Pu": "6 S (2 at 2.83, 2 at 2.84 and 2 at 2.85 Å) [PuS₆ octahedron, angles 83 to 95°]", "S1": "2 Pu at 2.84 Å, 1 Ac at 2.98 Å and 3 Rb (1 at 3.29 and 2 at 3.38 Å)", "S2": "2 Pu at 2.83 and 2.85 Å, 1 Ac at 2.98 Å and 3 Rb (1 at 3.29, 1 at 3.39 and 1 at 3.40 Å)"}, "lowest_mixture_of_other_formulas": [{"formula": "RbPuS2", "space_group": "R-3m", "share_of_atoms": 0.667, "formation_energy_eV_per_atom": -1.953, "structure_is_by_analogy": true}, {"formula": "RbAcS2", "space_group": "R-3m", "share_of_atoms": 0.333, "formation_energy_eV_per_atom": -2.184, "structure_is_by_analogy": true}], "energy_above_that_mixture_meV_per_atom": 8}, "structure": {"cell": {"a": 7.398, "b": 12.727, "c": 7.981, "beta": 108.01}, "sites": [["Rb", "2a", 0, 0, 0], ["Rb", "4g", 0, 0.3355, 0], ["Ac", "2d", 0, 0.5, 0.5], ["Pu", "4h", 0, 0.1668, 0.5], ["S", "4i", 0.2187, 0, 0.6985], ["S", "8j", 0.2403, 0.3257, 0.6994]], "relaxed_in": "r²SCAN+rVV10", "before_relaxation": {"source": "a calculated one from the Alexandria database", "space_group": "C2/m", "cell": {"a": 7.37, "b": 12.765, "c": 8.072, "beta": 107.77}, "sites": [["Rb", "2a", 0, 0, 0], ["Rb", "4g", 0, 0.3347, 0], ["Ac", "2d", 0, 0.5, 0.5], ["Pu", "4h", 0, 0.1668, 0.5], ["S", "4i", 0.2139, 0, 0.6946], ["S", "8j", 0.2406, 0.3245, 0.6946]]}}, "notes_on_the_results": {"notes": ["Through its 6 S, Ac shares edges with 6 Pu. Through its 6 S, Pu shares edges with 3 Ac and 3 Pu. That count leaves out Rb.", "The magnetic order is undecided, since the lowest states are too close to rank with confidence.", "The gap depends on the order: in r²SCAN+rVV10 and on the same k-points, another state, with opposed spins and no net moment, has a gap that is 0.19 eV wider.", "The band gap is direct, at Γ. Both edges of the gap belong to the majority spin. r²SCAN puts the filled 5f levels of plutonium too high and the empty ones too low, so the real gap may be much wider than r²SCAN's.", "Spin–orbit coupling changes the gap by at most a third, and on average narrows the direct gaps by under a third of the least one, so the bands are taken not to be inverted by it."]}, "run_times": {"relaxation_and_ground_state": ["The learned potential PET-OMat, first guess at the structure, which DFT may not use (12 atoms): 10 s on 4 vCPUs (AMD EPYC).", "r²SCAN+rVV10 single point (12 atoms, 30 k-points, spin-polarised): 2.3 min on 4 vCPUs (Intel Xeon).", "r²SCAN+rVV10 single point, 15 runs (spin-polarised): from 19 s (12 atoms, 4×4×4 k-mesh, light settings) to 3.0 min (24 atoms, 72 k-points) on 16 vCPUs, summing to 25 min.", "r²SCAN+rVV10 relaxation, 2 runs (spin-polarised): 3.4 min (12 atoms, 4×4×4 k-mesh, 6 steps) and 3.4 min (24 atoms, 30 k-points, 4 steps) on 16 vCPUs (Intel Xeon).", "r²SCAN+rVV10 single point with band energies, 3 runs (12 atoms, spin-polarised): from 51 s (144 k-points, bands at 135 k-points) to 2.0 min (32 k-points, bands at 14 k-points) on 16 vCPUs, summing to 3.8 min.", "r²SCAN+rVV10+SOC single point with band energies, 2 runs (12 atoms, 32 k-points): 3.3 min (bands at 14 k-points) and 14 min (with a search for the band edges over many further k-points) on 16 vCPUs.", "Together these used 14 vCPU-hours."]}}